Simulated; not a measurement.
{"series": "Core levels after adsorption of SiHx on bare CoSi₂(111), ending in a Si–Co–Si trilayer", "what_changes": "the number of H", "about": "These values are gathered from the members' own records, and the series may have further members that aren't given here. A pair of members is compared in the methods that have both. The methods disagree on it if two put it in opposite orders, each by more than any stated margin, and it's otherwise too close to tell if one is within that margin. Signs are counted likewise. A percentage is null where the mean size is within the margin. Agreement between methods doesn't show that they're right.", "quantities": [{"quantity": "Si 2p3/2 binding energy from the Fermi level, in eV", "methods_and_checks": ["Plane-wave PAW DFT in VASP 6.6.1, as the difference of total energies with and without a core hole, corrected on a surface for the hole's periodic images. Each functional takes the same structure, which r²SCAN+rVV10 in our DFT code relaxed, mostly from a learned potential's proposal. Each element's binding energies are tied to one measured line, so the functionals' agreement on their size shows little, and it's their changes between members that test them. The runs have a frozen core, and on our test molecules r²SCAN's 2p shifts of Al, Si, P and S were on average 6 to 7% larger than all-electron PySCF's, by up to 0.6 eV, and some metals' were off by as large a share or more. A small shift whose initial- and final-state parts nearly cancel can be off by a larger one. A member with unlike atoms of an element gives the sort that its note names. Unless the quantity names an element, that atom can be of another element from one member to the next, as the one that binds comes first. Outside metals each face has its own zero, its vacuum level, so a change of binding energy between faces includes that of their potentials, and spectra wouldn't show it as it stands. Members can differ in their site and coverage, and their own records have the known errors."], "members": [{"member": "SiH2", "note": "2p3/2 of Si in SiH2, bonded to 2 H, and to Co and Si of the surface; its sort is unchecked against measurements", "r²SCAN": 99.24, "RPBE": 99.32, "PBEsol": 99.38}, {"member": "SiH3", "note": "2p3/2 of Si in SiH3, bonded to 3 H, and to Co and Si of the surface; its sort is unchecked against measurements", "r²SCAN": 99.9, "RPBE": 99.94, "PBEsol": 99.95}], "agreement": {"margin": 0.1, "all methods": {"on_each_member's_sign": {"agree": 2, "disagree": 0}, "on_each_pair's_order": {"agree": 1, "disagree": 0}}, "RPBE against r²SCAN": {"on_each_member's_sign": {"agree": 2, "disagree": 0}, "on_each_pair's_order": {"agree": 1, "disagree": 0}, "mean_difference": 0.06, "mean_absolute_difference_as_percent_of_the_mean_size": 0.1, "mean_absolute_difference_in_changes_between_members_as_percent_of_their_mean_size": 6.1}, "PBEsol against r²SCAN": {"on_each_member's_sign": {"agree": 2, "disagree": 0}, "on_each_pair's_order": {"agree": 1, "disagree": 0}, "mean_difference": 0.095, "mean_absolute_difference_as_percent_of_the_mean_size": 0.1, "mean_absolute_difference_in_changes_between_members_as_percent_of_their_mean_size": 13.6}}}, {"quantity": "shift from the substrate's own line, of a surface atom that the species has changed, in eV", "methods_and_checks": ["Plane-wave PAW DFT in VASP 6.6.1, as the difference of total energies with and without a core hole, corrected on a surface for the hole's periodic images. Each functional takes the same structure, which r²SCAN+rVV10 in our DFT code relaxed, mostly from a learned potential's proposal. Each element's binding energies are tied to one measured line, so the functionals' agreement on their size shows little, and it's their changes between members that test them. The runs have a frozen core, and on our test molecules r²SCAN's 2p shifts of Al, Si, P and S were on average 6 to 7% larger than all-electron PySCF's, by up to 0.6 eV, and some metals' were off by as large a share or more. A small shift whose initial- and final-state parts nearly cancel can be off by a larger one. A member with unlike atoms of an element gives the sort that its note names. Unless the quantity names an element, that atom can be of another element from one member to the next, as the one that binds comes first. Outside metals each face has its own zero, its vacuum level, so a change of binding energy between faces includes that of their potentials, and spectra wouldn't show it as it stands. Members can differ in their site and coverage, and their own records have the known errors."], "members": [{"member": "SiH2", "note": "2p3/2 of surface Co bonded to 7 Si, and to Si of the species; its sort is unchecked against measurements", "r²SCAN": -0.11, "RPBE": -0.11, "PBEsol": -0.11}, {"member": "SiH3", "note": "2p3/2 of surface Si bonded to H, 3 Co and 3 Si, and to Si of the species; its sort is unchecked against measurements", "r²SCAN": 0.06, "RPBE": 0.03, "PBEsol": 0.02}], "agreement": {"margin": 0.1, "all methods": {"on_each_member's_sign": {"agree": 1, "disagree": 0, "too_close_to_tell": 1}, "on_each_pair's_order": {"agree": 1, "disagree": 0}}, "RPBE against r²SCAN": {"on_each_member's_sign": {"agree": 1, "disagree": 0, "too_close_to_tell": 1}, "on_each_pair's_order": {"agree": 1, "disagree": 0}, "mean_difference": -0.015, "mean_absolute_difference_as_percent_of_the_mean_size": null, "mean_absolute_difference_in_changes_between_members_as_percent_of_their_mean_size": 17.6}, "PBEsol against r²SCAN": {"on_each_member's_sign": {"agree": 1, "disagree": 0, "too_close_to_tell": 1}, "on_each_pair's_order": {"agree": 1, "disagree": 0}, "mean_difference": -0.02, "mean_absolute_difference_as_percent_of_the_mean_size": null, "mean_absolute_difference_in_changes_between_members_as_percent_of_their_mean_size": 23.5}}}]}